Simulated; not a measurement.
{"formula": "Cs5(AsO4)F2", "space_group": "Amm2", "property": "spin–orbit splittings at the band edges", "method": {"name": "r²SCAN with spin–orbit coupling", "program": "dft", "known_error": "In our tests on 11 semiconductors with no atom heavier than tellurium, r²SCAN's split-off energies were typically 5% under the measured ones (in Carrier and Wei, arXiv:cond-mat/0403409), while its gaps are usually too narrow, and its spin splittings have had only one test against measurement (Sakano et al., arXiv:1205.3005)."}, "notes": ["The bands, and so the gap, were made self-consistent with spin–orbit coupling, with no atom moved.", "The remaining notes are on the crystal's structure and ground state.", "The gap in r²SCAN+rVV10 is typically 20 to 30% too narrow, by our tests."], "values": {"r²SCAN_gap_without_the_coupling_eV": 4.0, "r²SCAN_gap_with_the_coupling_eV": 4.0, "valence_top_at": "Γ", "conduction_bottom_at": "Γ", "valence_spin_splitting_meV": 1, "valence_spin_splitting_coefficient_α_eV_Å": "under 0.05", "conduction_spin_splitting_meV": 0, "conduction_spin_splitting_coefficient_α_eV_Å": "under 0.05"}, "structure": {"cell": {"a": 8.326, "b": 10.36, "c": 6.841}, "sites": [["Cs", "2a", 0, 0, 0], ["Cs", "8f", 0.2679, 0.1806, 0.4929], ["As", "2b", 0.5, 0, 0.9912], ["O", "4c", 0.3333, 0, 0.1355], ["O", "4e", 0.5, 0.1325, 0.8436], ["F", "4d", 0, 0.2353, 0.7474]], "relaxed_in": "r²SCAN+rVV10", "starting_structure": "a calculated one from the Alexandria database"}, "ground_state": {"method": "r²SCAN+rVV10", "program": "dft", "energy_above_hull_meV_per_atom": 49, "magnetic_order": "none"}, "notes_on_the_results": {"notes": ["Without the coupling, the valence edge at Γ has three levels within 114 meV. With it, the second pair of levels there lies 87 meV lower than the first, and the third 128 meV lower. The closest fit to one threefold level has a split-off energy of 48 meV. That doesn't count as a value, since unrelated levels can fit so small an energy by chance.", "Without the coupling, the conduction edge isn't a threefold level that lies clear of the other bands, so it gets no split-off energy.", "Spins at the valence edge: the band's two branches lie within 1 meV of each other. Near Γ they have no splitting that is linear in k, or one with a coefficient under 0.05 eV Å. The fit gives about 0.024, which is too small to be resolved here.", "Spins at the conduction edge: the band's two branches lie within 1 meV of each other. Near Γ they have no splitting that is linear in k, or one with a coefficient under 0.05 eV Å. The fit gives about 0.013, which is too small to be resolved here."]}, "run_times": {"this_property": ["r²SCAN single point, 2 runs (12 atoms): 17 s (45 k-points) and 33 s (144 k-points) on 4 vCPUs (Intel Xeon).", "r²SCAN single point with band energies, 2 runs (12 atoms, 45 k-points): 24 s (bands at 10 k-points) and 44 s (bands at 53 k-points) on 4 vCPUs (Intel Xeon).", "r²SCAN+SOC single point with band energies (12 atoms, 45 k-points, with a search for the band edges over many further k-points): 69 s on 16 vCPUs (Intel Xeon).", "Together these used 26 vCPU-minutes."]}}